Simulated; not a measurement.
{"formula": "Sn2P2Se6", "space_group": "P2_1/c", "property": "relaxed structure and ground state", "method": {"name": "AM05", "program": "VASP 6.6.1", "in_general": "The crystal is relaxed with density functional theory in VASP, a plane-wave PAW code, using AM05, a GGA functional, with spin. DFT starts from a learned potential's guess (PET-MAD or PET-OMat) where that lies near the starting structure, and from the starting structure too where the guess goes far. A few collinear magnetic orders are tried wherever a moment survives, and the relaxation keeps the starting symmetry unless such an order lowers it. All this is at 0 K, for perfectly ordered crystals, without zero-point energy, spin–orbit coupling, a Hubbard U or long-range dispersion forces. VASP gives the energies, forces and stresses, and our own optimiser moves the atoms and the cell, with the stress corrected for the finite cutoff."}, "notes": ["Its formula, as written here, counts as 2 formula units."], "caution": "Some of these results are doubtful; see the notes after them.", "values": {"volume_Å3_per_atom": 25.44, "density_g_per_cm3": 5.05, "formation_energy_eV_per_atom": -0.258, "band_gap_eV": 1.12, "least_direct_gap_eV": 1.23, "magnetic_order": "none"}, "structure": {"cell": {"a": 6.802, "b": 7.741, "c": 11.765, "beta": 124.78}, "sites": [["Sn", "4e", 0.2376, 0.124, 0.2783], ["P", "4e", 0.1262, 0.604, 0.0683], ["Se", "4e", 0.1018, 0.1909, 0.9389], ["Se", "4e", 0.2933, 0.6953, 0.9634], ["Se", "4e", 0.3859, 0.0136, 0.7705]], "relaxed_in": "AM05", "starting_structure": "a measured one from the Crystallography Open Database", "before_relaxation": {"space_group": "P2_1/c", "cell": {"a": 6.81, "b": 7.679, "c": 11.706, "beta": 124.47}, "sites": [["Sn", "4e", 0.2158, 0.1251, 0.254], ["P", "4e", 0.1249, 0.6062, 0.0649], ["Se", "4e", 0.1083, 0.1916, 0.944], ["Se", "4e", 0.2862, 0.6979, 0.9585], ["Se", "4e", 0.3787, 0.0075, 0.7693]]}}, "measured": ["Measured at an unlisted temperature: a = 6.810 Å, b = 7.679 Å, c = 11.706 Å and β = 124.47° (Soviet Physics, Crystallography 33, 761, 1988; COD 1540830). The relaxed volume is 0.8% larger. In the measured cell, the relaxed fractional coordinates put every atom within 0.24 Å of its measured place."], "notes_on_the_results": {"notes": ["Relaxed Sn₂P₂Se₆ (its formula unit is taken as SnPSe₃): space group P2_1/c, 20 atoms in the primitive cell, 25.44 Å³ per atom, 5.05 g/cm³", "Neighbours: Sn has 7 Se at 2.91 to 3.37 Å [1 more Se at 3.59 Å]. P has 3 Se (2 at 2.19 and 1 at 2.22 Å) and 1 P at 2.23 Å. Se1 has 1 P at 2.19 Å and 2 Sn at 2.91 and 3.33 Å. Se2 has 1 P at 2.22 Å and 3 Sn (1 at 2.94, 1 at 3.17 and 1 at 3.37 Å). Se3 has 1 P at 2.19 Å and 2 Sn at 3.00 and 3.11 Å. The shortest Sn–P distance is 3.62 Å.", "DFT ends in this structure from the starting structure. From a learned potential's guess it ends in another form, which isn't clearly lower.", "Formation energy: −0.258 eV per atom, from grey Sn (space group Fd-3m), black P (space group Cmce; measured enthalpies usually start from red P or else from white P, which lies higher) and trigonal Se (space group P3_121).", "Magnetism: no moments survive from a start with parallel spins.", "Band gap (AM05): 1.12 eV, indirect, from a point near k = (0, 0.33, 0) to a point near k = (0.39, 0.03, −0.68). The least direct gap is 1.23 eV, at a point near k = (0.41, 0, −0.69). Here k is in the reciprocal axes of the conventional cell."]}, "run_times": {"this_calculation": ["VASP, AM05 single point, 3 runs (20 atoms): from 44 s to 65 s (both of those: 12 k-points, spin-polarised, light settings) on 32 vCPUs, summing to 2.8 min.", "The learned potential PET-OMat, finite-difference Hessian to precondition DFT's relaxation, 4 runs (20 atoms): 11 s each on 4 vCPUs (AMD EPYC), summing to 44 s.", "VASP, AM05 relaxation, 4 runs (20 atoms): from 3.8 min (12 k-points, 8 steps) to 7.7 min (12 k-points, 15 steps) on 32 vCPUs, summing to 20 min.", "VASP, AM05 single point with band energies (20 atoms, 24 k-points, bands at 137 k-points): 12 min on 32 vCPUs (AMD EPYC).", "Together these used 18 vCPU-hours."]}}